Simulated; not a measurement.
{"formula": "C13H22N2O", "space_group": "P-1", "property": "relaxed structure and formation energy", "method": {"name": "r²SCAN+rVV10", "program": "dft", "known_error": "On molecular and organic crystals with hydrogen in our tests, none with a Hubbard U, it put 14 formation energies 0.1 eV per atom below their measured enthalpies, and made volumes 5% too small, on average. Its competing phases and elements may have used any of our builds. Put on one zero, their energies agreed within 0.13 meV per atom in nine of ten, but about one magnetic run in fifty ended in another state."}, "notes": ["The hull is built from a list of measured and predicted phases of these elements, in the same method. Most of those were relaxed by a learned potential and then loosely by DFT, which in a few left the potential's cell as it was.", "The formation energy leaves out zero-point energy, which matters with so much hydrogen, and in our tests those of compounds rich in N–H bonds lay 0.06 to 0.19 eV per atom below their measured enthalpies.", "The cohesive energy is relative to free atoms, and not to free molecules.", "An organic compound can lie far above the hull and still keep, since its bonds change only over high barriers.", "The groups are judged by their atoms' distances, and leave out bonds to metals.", "A label such as C1 counts that element's sites, in the structure's order.", "The formation energy is relative to graphite, H₂ molecules, O₂ molecules and N₂ molecules.", "Our list of phases has no other structure of this formula, so none was compared.", "In a crystal of molecules, the gap in r²SCAN+rVV10 was typically 35 to 45% narrower than by G₀W₀ in our tests."], "structure": {"cell": {"a": 5.588, "b": 9.941, "c": 10.511, "alpha": 86.77, "beta": 81.09, "gamma": 87.66}, "sites": [["C", "2i", 0.0271, 0.1619, 0.2293], ["C", "2i", 0.0864, 0.7215, 0.9732], ["C", "2i", 0.0894, 0.7121, 0.8285], ["C", "2i", 0.1692, 0.2544, 0.9552], ["C", "2i", 0.2523, 0.3144, 0.5188], ["C", "2i", 0.2857, 0.1401, 0.1599], ["C", "2i", 0.2871, 0.1298, 0.0156], ["C", "2i", 0.2858, 0.4017, 0.6296], ["C", "2i", 0.3667, 0.3199, 0.7439], ["C", "2i", 0.4069, 0.7679, 0.3036], ["C", "2i", 0.4365, 0.4113, 0.8431], ["C", "2i", 0.4793, 0.2278, 0.4764], ["C", "2i", 0.4489, 0.8579, 0.4098], ["H", "2i", -0.0103, 0.6237, 0.8115], ["H", "2i", 0.0267, 0.1715, 0.3326], ["H", "2i", 0.0095, 0.2814, 0.795], ["H", "2i", 0.0792, 0.9265, 0.7805], ["H", "2i", 0.0995, 0.2481, 0.5493], ["H", "2i", 0.1647, 0.6298, 0.0149], ["H", "2i", 0.1186, 0.4594, 0.6628], ["H", "2i", 0.1953, 0.8061, 0.9904], ["H", "2i", 0.1849, 0.0427, -0.0019], ["H", "2i", 0.2063, 0.3789, 0.4375], ["H", "2i", 0.2753, 0.6953, 0.7813], ["H", "2i", 0.2616, 0.6986, 0.3407], ["H", "2i", 0.3724, 0.0497, 0.1991], ["H", "2i", 0.285, 0.9195, 0.4399], ["H", "2i", 0.3498, 0.4129, 0.0422], ["H", "2i", 0.394, 0.2251, 0.1763], ["H", "2i", 0.3495, 0.8273, 0.2222], ["H", "2i", 0.4257, 0.475, 0.5965], ["H", "2i", 0.4066, 0.0726, 0.628], ["H", "2i", 0.4505, 0.1644, 0.3988], ["H", "2i", 0.371, 0.7065, 0.563], ["H", "2i", 0.4708, 0.1149, 0.9645], ["O", "2i", 0.4136, 0.4987, 0.1803], ["N", "2i", 0.1686, 0.2402, 0.8166], ["N", "2i", 0.3168, 0.3729, 0.9585]], "relaxed_in": "r²SCAN+rVV10", "before_relaxation": {"source": "a measured one from the Crystallography Open Database", "space_group": "P-1", "cell": {"a": 5.827, "b": 10.17, "c": 10.665, "alpha": 86.1, "beta": 81.33, "gamma": 89.72}, "sites": [["C", "2i", 0.0116, 0.1645, 0.2289], ["C", "2i", 0.0713, 0.7233, 0.9761], ["C", "2i", 0.0869, 0.7138, 0.8329], ["C", "2i", 0.1751, 0.2526, 0.9599], ["C", "2i", 0.2427, 0.3117, 0.5328], ["C", "2i", 0.2598, 0.1432, 0.1683], ["C", "2i", 0.2759, 0.1331, 0.0257], ["C", "2i", 0.2867, 0.3976, 0.639], ["C", "2i", 0.3691, 0.3178, 0.7498], ["C", "2i", 0.4189, 0.7637, 0.2996], ["C", "2i", 0.4384, 0.4075, 0.847], ["C", "2i", 0.4534, 0.231, 0.4872], ["C", "2i", 0.4668, 0.8507, 0.4034], ["H", "2i", 0.0018, 0.6366, 0.8166], ["H", "2i", 0.0065, 0.1748, 0.319], ["H", "2i", 0.043, 0.265, 0.801], ["H", "2i", 0.0819, 0.9118, 0.7807], ["H", "2i", 0.1125, 0.2531, 0.5636], ["H", "2i", 0.128, 0.6421, 0.0134], ["H", "2i", 0.1446, 0.4429, 0.6697], ["H", "2i", 0.1707, 0.7947, 0.9921], ["H", "2i", 0.1936, 0.0547, 0.0101], ["H", "2i", 0.202, 0.3675, 0.4621], ["H", "2i", 0.248, 0.7036, 0.7958], ["H", "2i", 0.2904, 0.7047, 0.3328], ["H", "2i", 0.3184, 0.0629, 0.2061], ["H", "2i", 0.3267, 0.8978, 0.4343], ["H", "2i", 0.345, 0.4032, 0.0305], ["H", "2i", 0.3557, 0.216, 0.1845], ["H", "2i", 0.3735, 0.8186, 0.2296], ["H", "2i", 0.4029, 0.4638, 0.6048], ["H", "2i", 0.4145, 0.0848, 0.6315], ["H", "2i", 0.4159, 0.1731, 0.4244], ["H", "2i", 0.4219, 0.7107, 0.5532], ["H", "2i", 0.4375, 0.1239, 0.9892], ["O", "2i", 0.4184, 0.5025, 0.1769], ["N", "2i", 0.1812, 0.2357, 0.8231], ["N", "2i", 0.3223, 0.3689, 0.9606]]}}, "values": {"formation_energy_eV_per_atom": -0.204, "energy_above_hull_meV_per_atom": 78, "cohesive_energy_eV_per_atom": 4.52, "band_gap_eV": 4.86, "gap_is_direct": false, "least_direct_gap_eV": 4.9, "density_g_per_cm3": 1.28, "volume_Å3_per_atom": 7.57, "magnetic_order": "none", "covalent_groups_of_non_metals_per_formula_unit": {"C13H22N2O": 1}, "dimensions_of_bonding": 0, "is_polar": false, "nearest_neighbours_Å": {"H–N": 1.02, "C–H": 1.09, "C–O": 1.24, "C–N": 1.33}, "neighbours": {"C1, C2, C3, C5, C6, C7, C8, C10, C12 and C13": "2 H at 1.09 to 1.10 Å (106 to 108° apart) and 2 C at 1.52 to 1.54 Å (C–C–C 110 to 113°)", "C4": "2 N at 1.47 Å and 2 C at 1.52 and 1.53 Å", "C9": "1 N at 1.48 Å and 3 C (2 at 1.53 and 1 at 1.54 Å)", "C11": "1 O at 1.24 Å, 1 N at 1.33 Å (O–C–N 127°) and 1 C at 1.53 Å", "H1, H2, H4, H5, H6, H7, H8, H9, H10, H11, H12, H13, H14, H16, H17, H18, H19, H20, H21 and H22": "1 C at 1.09 to 1.10 Å", "H3": "1 N at 1.02 Å", "H15": "1 N at 1.03 Å, facing 1 O at 1.81 Å (N–H···O 174°)", "O": "1 C at 1.24 Å", "N1 and N2": "1 H at 1.02 to 1.03 Å and 2 C at 1.33 to 1.48 Å (C–N–C 108 to 113°)"}, "lowest_mixture_of_other_formulas": [{"formula": "CH4", "space_group": "I-43m", "share_of_atoms": 0.461, "formation_energy_eV_per_atom": -0.258, "structure_is_from": "the Materials Project"}, {"formula": "C", "share_of_atoms": 0.25}, {"formula": "NH3·H2O", "space_group": "Pbca", "share_of_atoms": 0.184, "formation_energy_eV_per_atom": -0.675}, {"formula": "NH3", "space_group": "P2_13", "share_of_atoms": 0.105, "formation_energy_eV_per_atom": -0.365, "structure_is_from": "the Materials Project"}], "energy_above_that_mixture_meV_per_atom": 78}, "measured": ["Measured at an unlisted temperature: a = 5.827 Å, b = 10.170 Å, c = 10.665 Å, α = 86.10°, β = 81.33° and γ = 89.72° (Kavitha et al., Acta Crystallographica E, 2010; COD 2225796). The relaxed volume is 7.7% smaller. In the measured cell, the relaxed fractional coordinates put every atom but H within 0.18 Å of its measured place, and every H within 0.35 Å. A measured place of H is often rough, above all where it was found with X-rays, which hardly see H and put it too near the atom that it is bonded to."], "notes_on_the_results": {"notes": ["DFT reaches this structure both by itself and after a learned potential has taken the relaxation's first steps. No distortion of lower symmetry was looked for, except any that an order of spins or orbitals brings, so the crystal may be unstable against one.", "Its volume ends 8% smaller than in the measured structure from which it began. The calculation leaves out thermal and zero-point expansion.", "The strongest bonds, judged by their lengths, form separate C₁₃H₂₂ON₂ groups, and the shortest contact between those is H–O at 1.81 Å. Between atoms other than H it is O–N at 2.84 Å.", "No moments survive from a start with parallel spins.", "The band gap is indirect, from the zone-boundary point k = (0.5, 0.5, 0.5) to the zone-boundary point k = (0, 0.5, 0). The least direct gap lies at the zone-boundary point k = (0, 0.5, 0). Here k is in the reciprocal axes of the conventional cell."]}, "run_times": {"relaxation_and_ground_state": ["The learned potential PET-MAD, first guess at the structure, which DFT may not use (76 atoms): 72 s on 4 vCPUs (AMD EPYC).", "r²SCAN+rVV10 single point, 2 runs (76 atoms, 16 k-points, spin-polarised): 18 to 27 s each on 16 vCPUs (Intel Xeon).", "r²SCAN+rVV10 relaxation, 4 runs (76 atoms): from 14 s (16 k-points, 2 steps) to 32 s (72 k-points, 2 steps) on 16 vCPUs (Intel Xeon), summing to 1.7 min.", "r²SCAN+rVV10 single point with band energies, 3 runs (76 atoms, 16 k-points): from 13 s (bands at 15 k-points) to 53 s (bands at 76 k-points) on 16 vCPUs (Intel Xeon), summing to 1.8 min.", "Together these used 72 vCPU-minutes."]}}